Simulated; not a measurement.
{"formula": "ZrB2", "space_group": "P6/mmm", "property": "relaxed structure and ground state", "method": {"name": "PBEsol", "program": "VASP 6.6.1", "in_general": "The crystal is relaxed with density functional theory in VASP, a plane-wave PAW code, using PBEsol, a GGA functional, with spin. DFT starts from a learned potential's guess (PET-MAD or PET-OMat) where that lies near the starting structure, and from the starting structure too where the guess goes far. A few collinear magnetic orders are tried wherever a moment survives, and the relaxation keeps the starting symmetry unless such an order lowers it. All this is at 0 K, for perfectly ordered crystals, without zero-point energy, spin–orbit coupling, a Hubbard U or long-range dispersion forces. VASP gives the energies, forces and stresses, and our own optimiser moves the atoms and the cell, with the stress corrected for the finite cutoff."}, "values": {"volume_Å3_per_atom": 10.08, "density_g_per_cm3": 6.2, "formation_energy_eV_per_atom": -1.082, "band_gap_eV": 0.0, "magnetic_order": "none"}, "structure": {"cell": {"a": 3.155, "c": 3.508}, "sites": [["Zr", "1a", 0, 0, 0], ["B", "2d", "1/3", "2/3", 0.5]], "relaxed_in": "PBEsol", "starting_structure": "a measured one from the Crystallography Open Database", "before_relaxation": {"space_group": "P6/mmm", "cell": {"a": 3.165, "c": 3.52}, "sites": [["Zr", "1a", 0, 0, 0], ["B", "2d", "1/3", "2/3", 0.5]]}}, "measured": ["Measured at an unlisted temperature: a = 3.165 Å and c = 3.520 Å (Inorganic Materials (USSR) 8, 669, 1972; COD 1510856). The relaxed volume is 1.0% smaller."], "notes_on_the_results": {"notes": ["Relaxed ZrB₂: space group P6/mmm, 3 atoms in the primitive cell, 10.08 Å³ per atom, 6.20 g/cm³", "Neighbours: Zr has 12 B at 2.53 Å and 8 Zr (6 at 3.16 and 2 at 3.51 Å). B has 3 B at 1.82 Å and 6 Zr at 2.53 Å.", "Formation energy: −1.082 eV per atom, from hcp Zr (space group P6_3/mmc) and α-rhombohedral B (space group R-3m).", "Magnetism: no moments. No lower state came from starting with parallel spins.", "Band gap (PBEsol): none, so it is a metal. Its electrons could fill whole bands, but these overlap the next by at least 1.33 eV. The density of states at the Fermi level, averaged over about 0.1 eV, is 0.09 per eV per atom."]}, "run_times": {"this_calculation": ["VASP, PBEsol single point, 3 runs (3 atoms, light settings): from 8 s (180 k-points, spin-polarised) to 16 s (900 k-points, spin-polarised) on 16 vCPUs (AMD EPYC), summing to 33 s.", "The learned potential PET-OMat, finite-difference Hessian to precondition DFT's relaxation, 2 runs (3 atoms): 11 s each on 4 vCPUs (AMD EPYC).", "VASP, PBEsol relaxation, 2 runs (3 atoms): 22 s (900 k-points, 4 steps) and 31 s (4,335 k-points, 3 steps) on 16 vCPUs (Intel Xeon).", "VASP, PBEsol single point with band energies (3 atoms, 1,617 k-points, bands at 288 k-points): 14 s on 16 vCPUs (Intel Xeon).", "Together these used 28 vCPU-minutes."]}}